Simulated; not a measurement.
{"formula": "Cs3SnF7", "space_group": "P4/mbm", "property": "electric field gradients and quadrupole couplings", "method": {"name": "r²SCAN", "program": "dft", "known_error": "In our tests on 74 crystals, 83 quadrupole couplings of various elements lay typically 10% from the measured ones, and within 25% four times in five, though small ones can be far off."}, "notes": ["The gradients are for atoms at rest. Vzz is the tensor's principal value of largest size. A coupling is the size of eQVzz/h, for the isotope's tabulated quadrupole moment Q (Stone, IAEA, INDC(NDS)-0833, 2021). A site's number counts its element's sites in the structure's order.", "Spin–orbit coupling is left out, which can move the gradients at and beside Sn. In our tests it moved some heavy elements' by next to nothing, and Bi's in Bi₂Se₃ by over half.", "The remaining notes are on the crystal's structure and ground state.", "The gap of a halide in r²SCAN is typically 25 to 35% too narrow, by our tests."], "values": {"sites": {"Cs1": {"Vzz_1e21_V_per_m2": -2.77, "asymmetry": 0.0, "Vzz_axis": "along c (towards a neighbouring F)", "isotope": "133Cs", "quadrupole_coupling_size_MHz": 0.23, "highest_NQR_line_MHz": 0.049}, "Cs2": {"Vzz_1e21_V_per_m2": -1.96, "asymmetry": 0.63, "Vzz_axis": "at right angles to c", "isotope": "133Cs", "quadrupole_coupling_size_MHz": 0.162, "highest_NQR_line_MHz": 0.033}, "Sn": {"Vzz_1e21_V_per_m2": 1.7, "asymmetry": 0.37}, "F1": {"Vzz_1e21_V_per_m2": 0.6, "asymmetry": 0.0}, "F2": {"Vzz_1e21_V_per_m2": 10.1, "asymmetry": 0.04}, "F3": {"Vzz_1e21_V_per_m2": 10.5, "asymmetry": 0.08}}}, "structure": {"cell": {"a": 8.522, "c": 6.406}, "sites": [["Cs", "2a", 0, 0, 0], ["Cs", "4h", 0.1916, 0.6916, 0.5], ["Sn", "2d", 0, 0.5, 0], ["F", "2b", 0, 0, 0.5], ["F", "4g", 0.1636, 0.6636, 0], ["F", "8k", 0.3864, 0.8864, 0.2218]], "relaxed_in": "r²SCAN", "starting_structure": "a guess, made by putting other elements into another crystal's structure, and relaxing or resizing it with learned potentials"}, "ground_state": {"method": "r²SCAN", "program": "dft", "energy_above_hull_meV_per_atom": 4, "magnetic_order": "none"}, "run_times": {"this_property": ["r²SCAN single point with electric field gradients (22 atoms, 72 k-points): 23 s on 4 vCPUs (Intel Xeon)."]}}